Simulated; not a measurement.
{"material": "amorphous Hf oxynitride with 39% N", "nominal_atomic_percent": {"Hf": 37.4, "N": 24.41, "O": 38.18}, "how_its_cells_were_made": "The learned potential PET-MAD-S 1.6 cooled 6 melts of about 98 atoms (starting temperature 4300 to 4500 K) at 94 to 300 K/ps, with its pressure corrected to DFT's, to 45% of their starting temperature, and then to 300 K in a few ps. VASP, in r²SCAN+rVV10 without spin, then relaxed each glass's atoms and volume at 0 K. Springs kept the hot anions from pairing. So fast a quench leaves more disorder than a real glass has, and the composition may really crystallise or unmix.", "cell": "Number 2 of 6. One cell's values scatter about the glass's.", "atoms_in_the_cell": {"Hf": 37, "N": 24, "O": 38}, "structure": {"method": "A learned potential's quench, last relaxed in r²SCAN+rVV10 by our DFT code.", "cubic_cell_side_angstrom": 10.76, "positions_angstrom": {"Hf": [[6.81, 8.99, 1.96], [5.43, 7.16, 4.01], [0.36, 3.26, 10.64], [3.01, 1.8, 4.95], [9.5, 8.7, 4.75], [2.81, 0.88, 0.99], [5.04, 3.33, 10.08], [3.31, 3.79, 2.37], [10.49, 3.5, 6.69], [1.88, 6.3, 10.76], [6.57, 10.11, 4.75], [8.54, 5.81, 4.3], [2.67, 5.02, 7.43], [8.3, 2.07, 9.54], [8.01, 5.27, 8.88], [7.05, 7.42, 6.6], [10.73, 6.94, 7.39], [5.66, 1.73, 6.95], [5.72, 10.6, 9.72], [8.7, 0.25, 6.88], [5.97, 1.37, 1.72], [1.39, 6.58, 4.4], [5.65, 7.26, 10.01], [2.68, 2.11, 8.38], [3.74, 9.3, 5.18], [0.19, 8.3, 1.79], [6.23, 5.24, 1.56], [2.73, 8.57, 8.91], [3.61, 8.74, 1.85], [9.07, 0.36, 1.49], [0.67, 0.38, 3.69], [1.07, 9.97, 6.56], [5.05, 4.34, 5.18], [0.26, 3.35, 3.42], [9.04, 8.56, 10.0], [9.29, 5.58, 0.86], [0.49, 0.18, 9.58]], "N": [[7.96, 9.27, 6.14], [2.2, 10.66, 4.94], [7.26, 0.14, 2.83], [9.36, 4.21, 10.05], [2.0, 2.01, 2.8], [4.16, 2.45, 1.03], [3.59, 2.93, 6.53], [7.59, 6.3, 10.7], [10.62, 7.03, 0.14], [1.29, 0.79, 7.78], [7.24, 0.91, 0.2], [10.21, 10.63, 5.46], [10.33, 6.97, 3.34], [1.78, 1.78, 10.27], [6.64, 5.86, 5.19], [4.95, 9.3, 3.36], [5.48, 8.36, 5.78], [1.91, 6.57, 8.62], [4.73, 10.47, 0.9], [7.43, 8.03, 3.67], [9.93, 1.59, 10.7], [0.56, 8.02, 5.72], [4.62, 1.48, 8.91], [4.83, 5.19, 3.09]], "O": [[7.25, 1.03, 5.71], [3.55, 4.06, 9.0], [4.8, 8.94, 8.94], [3.84, 5.71, 5.98], [6.96, 8.89, 10.22], [2.25, 9.96, 10.28], [6.28, 6.46, 8.26], [0.91, 2.44, 5.21], [5.06, 5.32, 10.66], [9.54, 5.07, 7.5], [3.54, 7.55, 10.61], [1.98, 7.33, 1.8], [1.8, 4.72, 3.56], [10.52, 4.09, 1.65], [6.33, 3.43, 6.37], [4.76, 0.43, 5.56], [2.12, 4.48, 0.66], [9.28, 2.21, 7.63], [9.04, 6.95, 5.87], [7.03, 0.77, 8.26], [9.98, 1.62, 2.82], [6.86, 3.54, 9.1], [9.67, 4.16, 4.76], [0.59, 8.86, 8.41], [5.46, 7.45, 1.55], [8.67, 8.77, 1.29], [1.02, 5.41, 6.17], [2.93, 9.03, 6.99], [6.51, 3.34, 1.14], [1.93, 9.98, 2.21], [10.46, 9.82, 0.38], [1.13, 3.63, 8.17], [8.87, 7.33, 8.4], [10.11, 9.77, 3.0], [3.12, 7.66, 4.03], [4.46, 2.74, 3.87], [8.04, 5.22, 2.46], [9.24, 10.35, 8.85]]}}, "density": {"method": "The volume that VASP's r²SCAN+rVV10 gave after the learned potential's quench.", "known_error": "It was 4% from the measured density (root mean square) in 45 oxide glasses and dense films.", "g_per_cm3": 10.1}, "thermal_conductivity": {"method": "Calculated by the harmonic theory of Allen and Feldman, in r²SCAN+rVV10 without spin, by our plane-wave PAW DFT code. That relaxed the cell's atoms again at its volume, to 0.003 eV/Å, and found its force constants by perturbation theory, at 500 eV and Γ. They were interpolated to 4×4×4 wavevectors, with the long-ranged forces of the Born charges. A mode's diffusivity sums its couplings to the others by the heat flux, and we gave that sum's delta function a Gaussian's standard deviation of 1.1 meV, which is four spacings of the lower half of the modes. The modes have Bose–Einstein statistics, and the structure is frozen at every temperature. Anharmonicity, the long free paths of sound waves, any electrons' heat and a film's interfaces are left out.", "known_error": "It usually reads low, and it failed its check on films. For about 55 bulk oxide glasses at room temperature, it gave a median 0.8 of the measured value, and 0.65 to 1.1 for eight in ten. About a quarter of those were measured as diffusivities, which we multiplied by our own heat capacities. For 19 oxide and nitride films the median was 0.8 too, but that range was 0.5 to 1.6, and it predicted the changes between one laboratory's films no better than assuming none. In–Zn and In–Ga–Zn oxides read 0.45 to 0.75, and no oxide of Hf or Zr could be checked. Other temperatures are nearly unchecked, and the cold values can be much lower still, as Si₃N₄'s was at 100 K.", "at_300_k_w_per_m_k": 0.805, "along_x_y_and_z_at_300_k_w_per_m_k": [0.824, 0.84, 0.752], "by_temperature_w_per_m_k": {"100 K": 0.398, "150 K": 0.543, "200 K": 0.658, "250 K": 0.743, "300 K": 0.805, "400 K": 0.883, "500 K": 0.927, "600 K": 0.953}}, "dielectric_response": {"method": "Perturbation theory in r²SCAN+rVV10 by our DFT code, on a shifted 2×2×2 mesh, with the ions' part from the harmonic modes at Γ. One soft mode can dominate that part in a cell.", "known_error": "These weren't themselves checked against measurements. In 356 oxide cells both constants were a median 2% above those of a method in VASP, whose static constant erred by about 25% against measured oxides. That one was 1.6 to 1.8 times too high for five of nine films with much La or Zr, and only 0.4 to 0.6 of the four highest measured constants, those of Nb₂O₅, SrTa₂O₆, LaLuO₃ and a bismuth borate.", "electronic_dielectric_constant": 5.7, "static_dielectric_constant": 24.7, "mean_born_charges_e": {"Hf": 4.89, "N": -3.28, "O": -2.69}}, "notes_on_the_results": {"remarks": ["3 of the 6 melts showed Bragg peaks at first, and ended amorphous only when cooled again, faster."]}, "run_times": ["r²SCAN+rVV10 relaxation, perturbation theory with a field and Allen–Feldman sums in our DFT code (99 atoms): 1,043 s on 16 vCPUs (AMD EPYC)."]}